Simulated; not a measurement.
{"formula": "NaYb(CO3)2", "space_group": "Pmc2_1", "property": "relaxed structure and formation energy", "method": {"name": "r²SCAN", "program": "dft", "known_error": "On oxides and halides in our tests, it missed measured formation enthalpies by 0.07 eV per atom and volumes by 1% on average. Its competing phases and elements may have used any of our builds. Put on one zero, their energies agreed within 0.13 meV per atom in nine of ten, but about one magnetic run in fifty ended in another state."}, "notes": ["A learned potential took the relaxation's first steps, and DFT finished it. No distortion of lower symmetry was looked for, except any that an order of spins or orbitals brings, so the crystal may be unstable against one.", "The values with spin–orbit coupling rest on a further run, with no atom moved and the spins started along c. All the others leave it out.", "The hull is built from a list of measured and predicted phases of these elements, in the same method. Most of those were relaxed by a learned potential and then loosely by DFT, which in a few left the potential's cell as it was.", "A label such as C1 counts that element's sites, in the structure's order.", "The formation energy is relative to bcc Na, fcc Yb, graphite and O₂ molecules.", "r²SCAN binds trivalent Yb too weakly, by about 0.6 eV for each Yb atom beyond its usual error, and divalent YbCl₂ by 0.4, in our tests against measurement. It also puts Yb's filled 4f levels too high, which narrows the gap of a compound of divalent Yb or closes it.", "Its gap is called direct or indirect in the zone of the magnetic cell, which is twice as large as the crystal's primitive cell and folds its bands.", "Beside the open 4f shell of trivalent Ce, Eu or Yb, the gap in r²SCAN usually opens at the 4f levels, and was 4 to 8 times too narrow in our tests on five oxides.", "r²SCAN can choose the wrong magnetic order, or give one to a crystal that really has none."], "caution": "Some of these results are doubtful; see the notes after them.", "structure": {"cell": {"a": 5.051, "b": 6.285, "c": 6.746}, "sites": [["Na", "2a", 0, 0.0341, 0], ["Yb", "2b", 0.5, 0.3612, 0.3075], ["C", "2a", 0, 0.4771, 0.9771], ["C", "2b", 0.5, 0.0792, 0.7155], ["O", "2a", 0, 0.3422, 0.3932], ["O", "2b", 0.5, 0.2658, 0.6374], ["O", "4c", 0.2251, 0.3862, 0.0115], ["O", "4c", 0.2869, 0.0213, 0.2538]], "relaxed_in": "r²SCAN", "before_relaxation": {"source": "a guess, made by putting other elements into another crystal's structure, and relaxing or resizing it with learned potentials", "space_group": "Pmc2_1", "cell": {"a": 4.995, "b": 6.219, "c": 6.826}, "sites": [["Na", "2a", 0, 0.028, 0], ["Yb", "2b", 0.5, 0.3624, 0.3036], ["C", "2a", 0, 0.4707, 0.9711], ["C", "2b", 0.5, 0.081, 0.7134], ["O", "2a", 0, 0.3483, 0.3824], ["O", "2b", 0.5, 0.2691, 0.6327], ["O", "4c", 0.2285, 0.381, 0.0074], ["O", "4c", 0.284, 0.0203, 0.2527]]}}, "values": {"formation_energy_eV_per_atom": -2.135, "energy_above_hull_meV_per_atom": 31, "cohesive_energy_eV_per_atom": 5.67, "band_gap_eV": 0.43, "gap_is_direct": false, "least_direct_gap_eV": 0.45, "density_g_per_cm3": 4.9, "volume_Å3_per_atom": 10.71, "magnetic_order": "antiferromagnetic", "kind_of_order_is_decided_in_this_method": true, "net_moment_μB_per_formula_unit": 0.0, "formation_energy_with_spin_orbit_eV_per_atom": -2.144, "band_gap_with_spin_orbit_eV": 0.4, "dimensions_of_bonding": 3, "is_polar": true, "nearest_neighbours_Å": {"C–O": 1.27, "Na–O": 2.23, "Yb–O": 2.3}, "neighbours": {"Na": "7 O at 2.23 to 2.49 Å", "Yb": "10 O at 2.30 to 2.61 Å", "C1 and C2": "3 O at 1.27 to 1.29 Å", "O1 and O3": "1 C at 1.27 to 1.29 Å, 1 Na at 2.47 to 2.49 Å and 2 Yb at 2.44 to 2.59 Å", "O2": "1 C at 1.29 Å and 2 Yb at 2.30 and 2.61 Å", "O4": "1 C at 1.27 Å, 2 Na at 2.23 and 2.24 Å and 1 Yb at 2.42 Å"}, "shortest_distances_of_other_pairs_Å": {"Yb–C": 2.84, "Na–Na": 3.4, "Na–Yb": 3.77, "Yb–Yb": 3.8}, "lowest_mixture_of_other_formulas": [{"formula": "Na2C2O5", "space_group": "P-1", "share_of_atoms": 0.45, "formation_energy_eV_per_atom": -1.72, "structure_is_from": "our own calculations"}, {"formula": "Yb2O2(CO3)", "space_group": "Cmcm", "share_of_atoms": 0.4, "formation_energy_eV_per_atom": -2.774, "structure_is_by_analogy": true}, {"formula": "CO2", "space_group": "Pa-3", "share_of_atoms": 0.15, "formation_energy_eV_per_atom": -1.365, "structure_is_from": "the Materials Project"}], "energy_above_that_mixture_meV_per_atom": -47}, "notes_on_the_results": {"notes": ["Through its 7 O, Na shares edges with 2 Na, 4 Yb and 1 C, and corners with 2 Yb and 5 C. Through its 10 O, Yb shares faces with 2 Yb, edges with 4 Na and 3 C, and corners with 2 Na, 2 Yb and 4 C. Through its 3 O, C1 shares edges with 1 Na and 2 Yb, and corners with 1 Na and 2 Yb. Through its 3 O, C2 shares an edge with 1 Yb, and corners with 4 Na and 2 Yb.", "The crystal lies 31 meV per atom above another structure of this formula, one from our own calculations in space group R-3. That structure has a formation energy of −2.166 eV per atom and 11.8 Å³ per atom, and is listed with 10 atoms in its primitive cell. On its own mesh of k-points, that structure's gap is 0.7 eV in r²SCAN (a full calculation may find another magnetic order, and a gap that differs by about 1 eV).", "The relaxed crystal is itself among the listed phases, one built by analogy with a form of NaSmC₂O₆.", "Spin–orbit coupling changes the gap by at most a third, and on average narrows the direct gaps by under a third of the least one, so the bands are taken not to be inverted by it. Its band edges weren't searched for again with spin–orbit coupling, so its gap with that may be too wide."]}, "run_times": {"relaxation_and_ground_state": ["The learned potential PET-MAD, first guess at the structure, which DFT may not use (20 atoms): 12 s on 4 vCPUs (Intel Xeon).", "r²SCAN single point, 8 runs (20 atoms): from 14 s (54 k-points, light settings) to 33 s (72 k-points, spin-polarised, light settings) on 4 vCPUs, summing to 3.0 min.", "r²SCAN single point, 13 runs (spin-polarised): from 8 s (40 atoms, 36 k-points, light settings) to 34 s (40 atoms, 90 k-points) on 16 vCPUs (AMD EPYC), summing to 2.9 min.", "r²SCAN relaxation (20 atoms, 72 k-points, spin-polarised, 8 steps): 23 s on 16 vCPUs (AMD EPYC).", "r²SCAN single point with band energies, 3 runs (40 atoms, spin-polarised): from 23 s (36 k-points, bands at 16 k-points) to 91 s (90 k-points, bands at 89 k-points) on 16 vCPUs (AMD EPYC), summing to 2.6 min.", "r²SCAN+SOC single point with band energies (40 atoms, 36 k-points, bands at 16 k-points): 45 s on 16 vCPUs (AMD EPYC).", "Together these used 2.0 vCPU-hours."]}}